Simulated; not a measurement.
{"material": "amorphous Y₀.₈B₀.₂O₁.₅ on 4H-SiC", "family": "amorphous insulators on GaN and silicon carbide", "design": {"channel": "4H-SiC", "host": "Y", "guest": "B", "share": 0.2, "nitrogen": 0}, "what": "one periodic stack of amorphous Y₀.₈B₀.₂O₁.₅ and 4H-SiC(0001), with two interfaces", "formula": "Y32B8C120H24O72Si120", "method": "Quenched from the melt with the learned potential PET-MAD, and partly relaxed in r²SCAN with the channel's inner planes held. The barriers use this stack's line-up, HSE06 edges for the channel, and dielectric-dependent PBE0 edges for the vibrating glass. The channel is two mirrored halves, whose backs are capped with hydrogen and face each other across a gap.", "check_against_measurements": {"summary": "Barriers for holes were compared with 18 photoemission values from three groups, mostly of simple oxides on GaN. A change of insulator within one group's values was 0.63 eV off, against 1.03 eV for predicting no change, but among the metal oxides alone it was hardly better than predicting no change. Barriers for electrons failed the same check (1.6 eV off, no better than no change), and oxynitrides, the interface's own dipole and the other properties are unchecked.", "properties": {"barrier for holes": {"bar": "missed, with an error in a change of 0.63 eV, where 0.5 was allowed and predicting no change gives 1.03", "least_change_taken_as_resolved": "0.65 eV"}}, "failed": {"barrier for electrons": "an error in a change of 1.63 eV, against a bar of 0.50 and 1.60 for predicting no change"}}, "known_limit": "Against 12 measured cases on GaN and SiC, ten of this method's conduction edges were within about 0.8 eV, as often high as low. MgO's was about 3 eV too low, and that of an oxide of Al and Ti 1.5 eV too high. So a change in the barrier for electrons between insulators was no better than predicting none.", "caveats": ["By our own rule, a cell is partly crystallised if its cations' strongest Bragg peak is over half a perfect crystal's. Glassy ones have 0.15 to 0.4 of it, and some lie between.", "The hybrid's gaps of these glasses can miss those of real films by about 2 eV either way. Silica's is 9.9 eV against a measured 8.9 (Afanas'ev and Stesmans, 2000), and MgO's barriers on GaN are 2.3 eV for holes and 0.1 for electrons, against a measured 1.2 and 2.8 (Supardan and colleagues, 2019)."], "quench_ps": 13.8, "partly_crystallised": false, "strongest_bragg_peak_of_the_cations": 0.497, "barriers_ev": {"electrons": 0.249, "holes": 2.711}, "r2scan_gap_at_one_k_point_ev": 2.916, "largest_force_left_ev_angstrom": 0.081, "structure_from_learned_potential": {"lattice_angstrom": [[9.228, 5.328, 0.0], [-9.228, 5.328, 0.0], [0.0, 0.0, 44.912]], "sites_fractional": [["Si", 0.9959, 0.4926, 0.6089], ["Si", 0.1669, 0.8418, 0.6116], ["Si", 0.0044, 0.0117, 0.6096], ["Si", 0.1698, 0.3398, 0.6122], ["Si", 0.3327, 0.6719, 0.6112], ["Si", 0.3336, 0.1752, 0.6108], ["Si", 0.5024, 0.5039, 0.6113], ["Si", 0.6756, 0.8324, 0.6102], ["Si", 0.5004, 0.0037, 0.6114], ["Si", 0.6688, 0.3355, 0.6092], ["Si", 0.8365, 0.6646, 0.61], ["Si", 0.8307, 0.1627, 0.6108], ["C", 0.1643, 0.6696, 0.5976], ["C", 0.3343, 0.0045, 0.5973], ["C", 0.1699, 0.175, 0.5959], ["C", 0.3355, 0.5055, 0.5974], ["C", 0.5041, 0.8362, 0.5981], ["C", 0.5019, 0.3377, 0.5965], ["C", 0.6695, 0.6651, 0.5962], ["C", 0.8343, 0.0011, 0.5955], ["C", 0.6664, 0.1667, 0.5964], ["C", 0.835, 0.5002, 0.595], ["C", 0.0006, 0.8384, 0.5971], ["C", 0.9998, 0.3291, 0.5964], ["Si", 0.1662, 0.6675, 0.5547], ["Si", 0.3334, 0.0007, 0.5547], ["Si", 0.1672, 0.1686, 0.5542], ["Si", 0.3335, 0.5007, 0.5548], ["Si", 0.5008, 0.8339, 0.5549], ["Si", 0.5, 0.3342, 0.5544], ["Si", 0.6669, 0.6661, 0.5542], ["Si", 0.8334, 0.0003, 0.5539], ["Si", 0.6664, 0.1663, 0.5543], ["Si", 0.8335, 0.5001, 0.5536], ["Si", 0.0002, 0.8343, 0.5545], ["Si", 0.0, 0.3319, 0.5543], ["C", 0.1667, 0.5, 0.5402], ["C", 0.3333, 0.8333, 0.5402], ["C", 0.1667, 1.0, 0.5402], ["C", 0.3333, 0.3333, 0.5402], ["C", 0.5, 0.6667, 0.5402], ["C", 0.5, 0.1667, 0.5402], ["C", 0.6667, 0.5, 0.5402], ["C", 0.8333, 0.8333, 0.5402], ["C", 0.6667, 1.0, 0.5402], ["C", 0.8333, 0.3333, 0.5402], ["C", 0.0, 0.6667, 0.5402], ["C", 0.0, 0.1667, 0.5402], ["Si", 0.1667, 0.5, 0.498], ["Si", 0.3333, 0.8333, 0.498], ["Si", 0.1667, 1.0, 0.498], ["Si", 0.3333, 0.3333, 0.498], ["Si", 0.5, 0.6667, 0.498], ["Si", 0.5, 0.1667, 0.498], ["Si", 0.6667, 0.5, 0.498], ["Si", 0.8333, 0.8333, 0.498], ["Si", 0.6667, 1.0, 0.498], ["Si", 0.8333, 0.3333, 0.498], ["Si", 0.0, 0.6667, 0.498], ["Si", 0.0, 0.1667, 0.498], ["C", 0.1667, 0.6667, 0.484], ["C", 0.3333, 0.0, 0.484], ["C", 0.1667, 0.1667, 0.484], ["C", 0.3333, 0.5, 0.484], ["C", 0.5, 0.8333, 0.484], ["C", 0.5, 0.3333, 0.484], ["C", 0.6667, 0.6667, 0.484], ["C", 0.8333, 0.0, 0.484], ["C", 0.6667, 0.1667, 0.484], ["C", 0.8333, 0.5, 0.484], ["C", 0.0, 0.8333, 0.484], ["C", 0.0, 0.3333, 0.484], ["Si", 0.1667, 0.6667, 0.442], ["Si", 0.3333, 0.0, 0.442], ["Si", 0.1667, 0.1667, 0.442], ["Si", 0.3333, 0.5, 0.442], ["Si", 0.5, 0.8333, 0.442], ["Si", 0.5, 0.3333, 0.442], ["Si", 0.6667, 0.6667, 0.442], ["Si", 0.8333, 0.0, 0.442], ["Si", 0.6667, 0.1667, 0.442], ["Si", 0.8333, 0.5, 0.442], ["Si", 0.0, 0.8333, 0.442], ["Si", 0.0, 0.3333, 0.442], ["C", 1.0, 0.5, 0.4281], ["C", 0.1667, 0.8333, 0.4281], ["C", 0.0, 0.0, 0.4281], ["C", 0.1667, 0.3333, 0.4281], ["C", 0.3333, 0.6667, 0.4281], ["C", 0.3333, 0.1667, 0.4281], ["C", 0.5, 0.5, 0.4281], ["C", 0.6667, 0.8333, 0.4281], ["C", 0.5, 1.0, 0.4281], ["C", 0.6667, 0.3333, 0.4281], ["C", 0.8333, 0.6667, 0.4281], ["C", 0.8333, 0.1667, 0.4281], ["Si", 1.0, 0.5, 0.3859], ["Si", 0.1667, 0.8333, 0.3859], ["Si", 0.0, 0.0, 0.3859], ["Si", 0.1667, 0.3333, 0.3859], ["Si", 0.3333, 0.6667, 0.3859], ["Si", 0.3333, 0.1667, 0.3859], ["Si", 0.5, 0.5, 0.3859], ["Si", 0.6667, 0.8333, 0.3859], ["Si", 0.5, 1.0, 0.3859], ["Si", 0.6667, 0.3333, 0.3859], ["Si", 0.8333, 0.6667, 0.3859], ["Si", 0.8333, 0.1667, 0.3859], ["C", 0.1667, 0.6667, 0.3719], ["C", 0.3333, 0.0, 0.3719], ["C", 0.1667, 0.1667, 0.3719], ["C", 0.3333, 0.5, 0.3719], ["C", 0.5, 0.8333, 0.3719], ["C", 0.5, 0.3333, 0.3719], ["C", 0.6667, 0.6667, 0.3719], ["C", 0.8333, 0.0, 0.3719], ["C", 0.6667, 0.1667, 0.3719], ["C", 0.8333, 0.5, 0.3719], ["C", 0.0, 0.8333, 0.3719], ["C", 0.0, 0.3333, 0.3719], ["H", 0.1667, 0.6667, 0.3481], ["H", 0.3333, 0.0, 0.3481], ["H", 0.1667, 0.1667, 0.3481], ["H", 0.3333, 0.5, 0.3481], ["H", 0.5, 0.8333, 0.3481], ["H", 0.5, 0.3333, 0.3481], ["H", 0.6667, 0.6667, 0.3481], ["H", 0.8333, 0.0, 0.3481], ["H", 0.6667, 0.1667, 0.3481], ["H", 0.8333, 0.5, 0.3481], ["H", 0.0, 0.8333, 0.3481], ["H", 0.0, 0.3333, 0.3481], ["Si", 0.0054, 0.5021, 0.0029], ["Si", 0.1657, 0.8354, 0.9991], ["Si", 0.9997, 0.0008, 0.9995], ["Si", 0.1712, 0.3379, 0.0009], ["Si", 0.3288, 0.6655, 0.002], ["Si", 0.3324, 0.1657, 0.9982], ["Si", 0.5008, 0.5016, 0.9979], ["Si", 0.6593, 0.8313, 0.9993], ["Si", 0.5005, 0.0033, 0.9985], ["Si", 0.6697, 0.3371, 0.9976], ["Si", 0.8322, 0.6707, 0.9999], ["Si", 0.8344, 0.1681, 0.0001], ["C", 0.1667, 0.6702, 0.0153], ["C", 0.3334, 0.0008, 0.0132], ["C", 0.1671, 0.1673, 0.0136], ["C", 0.3371, 0.5037, 0.0144], ["C", 0.4961, 0.8345, 0.0136], ["C", 0.5012, 0.3339, 0.0122], ["C", 0.6651, 0.6676, 0.0136], ["C", 0.8306, 0.9985, 0.0132], ["C", 0.6672, 0.1697, 0.013], ["C", 0.8353, 0.5025, 0.0129], ["C", 0.9997, 0.835, 0.0138], ["C", 0.001, 0.3338, 0.0149], ["Si", 0.1669, 0.6678, 0.0568], ["Si", 0.3335, 0.0004, 0.0555], ["Si", 0.1669, 0.1664, 0.0557], ["Si", 0.3347, 0.5007, 0.0562], ["Si", 0.4994, 0.8338, 0.0559], ["Si", 0.5002, 0.3332, 0.055], ["Si", 0.6661, 0.6668, 0.0557], ["Si", 0.8328, 0.9994, 0.0556], ["Si", 0.6663, 0.1674, 0.0554], ["Si", 0.833, 0.5001, 0.0558], ["Si", 0.0, 0.8339, 0.0559], ["Si", 1.0, 0.333, 0.0565], ["C", 0.1667, 0.5, 0.07], ["C", 0.3333, 0.8333, 0.07], ["C", 0.1667, 1.0, 0.07], ["C", 0.3333, 0.3333, 0.07], ["C", 0.5, 0.6667, 0.07], ["C", 0.5, 0.1667, 0.07], ["C", 0.6667, 0.5, 0.07], ["C", 0.8333, 0.8333, 0.07], ["C", 0.6667, 1.0, 0.07], ["C", 0.8333, 0.3333, 0.07], ["C", 0.0, 0.6667, 0.07], ["C", 0.0, 0.1667, 0.07], ["Si", 0.1667, 0.5, 0.1121], ["Si", 0.3333, 0.8333, 0.1121], ["Si", 0.1667, 1.0, 0.1121], ["Si", 0.3333, 0.3333, 0.1121], ["Si", 0.5, 0.6667, 0.1121], ["Si", 0.5, 0.1667, 0.1121], ["Si", 0.6667, 0.5, 0.1121], ["Si", 0.8333, 0.8333, 0.1121], ["Si", 0.6667, 1.0, 0.1121], ["Si", 0.8333, 0.3333, 0.1121], ["Si", 0.0, 0.6667, 0.1121], ["Si", 0.0, 0.1667, 0.1121], ["C", 0.1667, 0.6667, 0.1262], ["C", 0.3333, 0.0, 0.1262], ["C", 0.1667, 0.1667, 0.1262], ["C", 0.3333, 0.5, 0.1262], ["C", 0.5, 0.8333, 0.1262], ["C", 0.5, 0.3333, 0.1262], ["C", 0.6667, 0.6667, 0.1262], ["C", 0.8333, 0.0, 0.1262], ["C", 0.6667, 0.1667, 0.1262], ["C", 0.8333, 0.5, 0.1262], ["C", 0.0, 0.8333, 0.1262], ["C", 0.0, 0.3333, 0.1262], ["Si", 0.1667, 0.6667, 0.1682], ["Si", 0.3333, 0.0, 0.1682], ["Si", 0.1667, 0.1667, 0.1682], ["Si", 0.3333, 0.5, 0.1682], ["Si", 0.5, 0.8333, 0.1682], ["Si", 0.5, 0.3333, 0.1682], ["Si", 0.6667, 0.6667, 0.1682], ["Si", 0.8333, 0.0, 0.1682], ["Si", 0.6667, 0.1667, 0.1682], ["Si", 0.8333, 0.5, 0.1682], ["Si", 0.0, 0.8333, 0.1682], ["Si", 0.0, 0.3333, 0.1682], ["C", 1.0, 0.5, 0.1821], ["C", 0.1667, 0.8333, 0.1821], ["C", 0.0, 0.0, 0.1821], ["C", 0.1667, 0.3333, 0.1821], ["C", 0.3333, 0.6667, 0.1821], ["C", 0.3333, 0.1667, 0.1821], ["C", 0.5, 0.5, 0.1821], ["C", 0.6667, 0.8333, 0.1821], ["C", 0.5, 1.0, 0.1821], ["C", 0.6667, 0.3333, 0.1821], ["C", 0.8333, 0.6667, 0.1821], ["C", 0.8333, 0.1667, 0.1821], ["Si", 1.0, 0.5, 0.2242], ["Si", 0.1667, 0.8333, 0.2242], ["Si", 0.0, 0.0, 0.2242], ["Si", 0.1667, 0.3333, 0.2242], ["Si", 0.3333, 0.6667, 0.2242], ["Si", 0.3333, 0.1667, 0.2242], ["Si", 0.5, 0.5, 0.2242], ["Si", 0.6667, 0.8333, 0.2242], ["Si", 0.5, 1.0, 0.2242], ["Si", 0.6667, 0.3333, 0.2242], ["Si", 0.8333, 0.6667, 0.2242], ["Si", 0.8333, 0.1667, 0.2242], ["C", 0.1667, 0.6667, 0.2383], ["C", 0.3333, 0.0, 0.2383], ["C", 0.1667, 0.1667, 0.2383], ["C", 0.3333, 0.5, 0.2383], ["C", 0.5, 0.8333, 0.2383], ["C", 0.5, 0.3333, 0.2383], ["C", 0.6667, 0.6667, 0.2383], ["C", 0.8333, 0.0, 0.2383], ["C", 0.6667, 0.1667, 0.2383], ["C", 0.8333, 0.5, 0.2383], ["C", 0.0, 0.8333, 0.2383], ["C", 0.0, 0.3333, 0.2383], ["H", 0.1667, 0.6667, 0.2621], ["H", 0.3333, 0.0, 0.2621], ["H", 0.1667, 0.1667, 0.2621], ["H", 0.3333, 0.5, 0.2621], ["H", 0.5, 0.8333, 0.2621], ["H", 0.5, 0.3333, 0.2621], ["H", 0.6667, 0.6667, 0.2621], ["H", 0.8333, 0.0, 0.2621], ["H", 0.6667, 0.1667, 0.2621], ["H", 0.8333, 0.5, 0.2621], ["H", 0.0, 0.8333, 0.2621], ["H", 0.0, 0.3333, 0.2621], ["O", 0.9556, 0.0076, 0.9062], ["Y", 0.8928, 0.5585, 0.9335], ["Y", 0.159, 0.9768, 0.9281], ["O", 0.969, 0.345, 0.7895], ["Y", 0.0327, 0.2082, 0.9345], ["O", 0.9022, 0.2625, 0.9045], ["O", 0.5017, 0.4985, 0.9619], ["Y", 0.537, 0.9931, 0.8225], ["O", 0.7007, 0.8291, 0.6463], ["O", 0.8277, 0.5457, 0.791], ["O", 0.7118, 0.4741, 0.8986], ["O", 0.5183, 0.755, 0.7085], ["B", 0.7432, 0.4794, 0.7657], ["Y", 0.1077, 0.648, 0.6719], ["Y", 0.8021, 0.3492, 0.8209], ["O", 0.559, 0.9697, 0.7682], ["O", 0.2115, 0.6, 0.7091], ["Y", 0.649, 0.6064, 0.8076], ["O", 0.3148, 0.9128, 0.8955], ["O", 0.5082, 0.6637, 0.7728], ["O", 0.7678, 0.3833, 0.7509], ["O", 0.8426, 0.1739, 0.964], ["Y", 0.1677, 0.9564, 0.7465], ["Y", 0.6911, 0.1747, 0.9295], ["O", 0.807, 0.0449, 0.7528], ["O", 0.6857, 0.3488, 0.9603], ["O", 0.6333, 0.509, 0.7601], ["Y", 0.7194, 0.7798, 0.7394], ["O", 0.6797, 0.3425, 0.6452], ["O", 0.7002, 0.1061, 0.7112], ["O", 0.212, 0.4889, 0.8515], ["Y", 0.2413, 0.3132, 0.8638], ["O", 0.5618, 0.2604, 0.6992], ["O", 0.9561, 0.2485, 0.7154], ["O", 0.8432, 0.9896, 0.703], ["Y", 0.9133, 0.8493, 0.6744], ["O", 0.4769, 0.3952, 0.878], ["O", 0.0337, 0.5164, 0.9654], ["O", 0.7273, 0.156, 0.8462], ["O", 0.1796, 0.3558, 0.6491], ["B", 0.409, 0.0524, 0.8836], ["O", 0.9677, 0.7609, 0.9104], ["O", 0.0094, 0.6267, 0.8476], ["O", 0.1545, 0.6135, 0.9206], ["O", 0.441, 0.7062, 0.8873], ["O", 0.5077, 0.5123, 0.6484], ["Y", 0.4556, 0.335, 0.9287], ["B", 0.5538, 0.7086, 0.8719], ["O", 0.2999, 0.6569, 0.9643], ["Y", 0.6566, 0.4824, 0.6784], ["O", 0.6847, 0.473, 0.846], ["Y", 0.4593, 0.8278, 0.9298], ["Y", 0.3674, 0.7661, 0.7416], ["O", 0.7298, 0.9711, 0.8018], ["O", 0.304, 0.3658, 0.7095], ["O", 0.6351, 0.8207, 0.9631], ["Y", 0.5605, 0.168, 0.7436], ["Y", 0.3416, 0.5937, 0.8121], ["O", 0.5102, 0.0064, 0.962], ["Y", 0.3637, 0.5498, 0.6803], ["B", 0.091, 0.3428, 0.7807], ["O", 0.9329, 0.8595, 0.7617], ["Y", 0.1033, 0.1939, 0.6853], ["O", 0.1652, 0.8532, 0.649], ["Y", 0.3745, 0.1818, 0.81], ["B", 0.699, 0.9991, 0.7739], ["O", 0.1793, 0.3543, 0.9656], ["Y", 0.3613, 0.0646, 0.6785], ["Y", 0.3656, 0.3941, 0.7561], ["O", 0.5463, 0.6921, 0.841], ["O", 0.328, 0.1882, 0.6466], ["Y", 0.8068, 0.2989, 0.6786], ["O", 0.2316, 0.2313, 0.9096], ["O", 0.8154, 0.1467, 0.6474], ["O", 0.0425, 0.1376, 0.8447], ["O", 0.6801, 0.7323, 0.886], ["O", 0.1599, 0.8309, 0.9629], ["O", 0.011, 0.035, 0.6456], ["Y", 0.794, 0.8292, 0.931], ["O", 0.9982, 0.999, 0.9626], ["O", 0.1707, 0.9823, 0.7995], ["Y", 0.2144, 0.6785, 0.8707], ["O", 0.1335, 0.0075, 0.7006], ["O", 0.7525, 0.6806, 0.7032], ["O", 0.1406, 0.7257, 0.7598], ["O", 0.8723, 0.7891, 0.8242], ["Y", 0.8462, 0.0825, 0.8741], ["Y", 0.0126, 0.4845, 0.7404], ["O", 0.3149, 0.779, 0.8243], ["O", 0.8426, 0.6547, 0.6466], ["O", 0.8277, 0.6735, 0.9634], ["O", 0.5838, 0.1998, 0.7996], ["O", 0.1206, 0.2329, 0.7789], ["O", 0.6633, 0.9753, 0.9095], ["O", 0.4966, 0.005, 0.6486], ["O", 0.205, 0.4793, 0.7698], ["O", 0.9838, 0.4677, 0.645], ["O", 0.3637, 0.9556, 0.7229], ["B", 0.6181, 0.4388, 0.874], ["O", 0.9155, 0.5144, 0.6997], ["Y", 0.9675, 0.014, 0.8013], ["Y", 0.055, 0.7454, 0.8042], ["Y", 0.8628, 0.6959, 0.8673], ["O", 0.4111, 0.078, 0.8533], ["O", 0.3218, 0.6784, 0.6479], ["O", 0.4915, 0.1572, 0.9044], ["Y", 0.6275, 0.9346, 0.6757], ["B", 0.1661, 0.5951, 0.9497], ["B", 0.8303, 0.1021, 0.7205], ["O", 0.3254, 0.1561, 0.9617], ["O", 0.4008, 0.4016, 0.8108], ["O", 0.3666, 0.1855, 0.7598]]}, "structure_after_r2scan": {"lattice_angstrom": [[9.228, 5.328, 0.0], [-9.228, 5.328, 0.0], [0.0, 0.0, 44.912]], "sites_fractional": [["Si", 0.9948, 0.4911, 0.6089], ["Si", 0.1656, 0.8383, 0.6114], ["Si", 0.0026, 0.0078, 0.6095], ["Si", 0.1679, 0.3368, 0.6119], ["Si", 0.3321, 0.6699, 0.6113], ["Si", 0.3321, 0.1724, 0.6107], ["Si", 0.501, 0.5016, 0.611], ["Si", 0.6739, 0.8307, 0.6099], ["Si", 0.4991, 0.0021, 0.6111], ["Si", 0.6678, 0.3334, 0.6091], ["Si", 0.8342, 0.6621, 0.6098], ["Si", 0.8295, 0.1606, 0.6106], ["C", 0.1638, 0.6672, 0.5976], ["C", 0.3329, 0.0025, 0.5972], ["C", 0.1682, 0.172, 0.596], ["C", 0.3341, 0.5033, 0.5975], ["C", 0.5028, 0.8347, 0.598], ["C", 0.5007, 0.3354, 0.5965], ["C", 0.6679, 0.6636, 0.596], ["C", 0.8334, 0.9993, 0.5955], ["C", 0.6655, 0.1654, 0.5963], ["C", 0.8338, 0.4984, 0.595], ["C", 0.9992, 0.8356, 0.5971], ["C", 0.9988, 0.3279, 0.5964], ["Si", 0.166, 0.6669, 0.5547], ["Si", 0.3332, 0.0005, 0.5546], ["Si", 0.1669, 0.1681, 0.5542], ["Si", 0.3333, 0.5004, 0.5548], ["Si", 0.5007, 0.8336, 0.5549], ["Si", 0.4999, 0.3338, 0.5544], ["Si", 0.6667, 0.6658, 0.5541], ["Si", 0.8333, 0.0001, 0.5539], ["Si", 0.6663, 0.1661, 0.5543], ["Si", 0.8333, 0.4997, 0.5536], ["Si", 0.9998, 0.8337, 0.5545], ["Si", 0.9997, 0.3315, 0.5543], ["C", 0.1667, 0.5, 0.5402], ["C", 0.3333, 0.8333, 0.5402], ["C", 0.1667, 1.0, 0.5402], ["C", 0.3333, 0.3333, 0.5402], ["C", 0.5, 0.6667, 0.5402], ["C", 0.5, 0.1667, 0.5402], ["C", 0.6667, 0.5, 0.5402], ["C", 0.8333, 0.8333, 0.5402], ["C", 0.6667, 1.0, 0.5402], ["C", 0.8333, 0.3333, 0.5402], ["C", 0.0, 0.6667, 0.5402], ["C", 0.0, 0.1667, 0.5402], ["Si", 0.1667, 0.5, 0.498], ["Si", 0.3333, 0.8333, 0.498], ["Si", 0.1667, 1.0, 0.498], ["Si", 0.3333, 0.3333, 0.498], ["Si", 0.5, 0.6667, 0.498], ["Si", 0.5, 0.1667, 0.498], ["Si", 0.6667, 0.5, 0.498], ["Si", 0.8333, 0.8333, 0.498], ["Si", 0.6667, 1.0, 0.498], ["Si", 0.8333, 0.3333, 0.498], ["Si", 0.0, 0.6667, 0.498], ["Si", 0.0, 0.1667, 0.498], ["C", 0.1667, 0.6667, 0.484], ["C", 0.3333, 0.0, 0.484], ["C", 0.1667, 0.1667, 0.484], ["C", 0.3333, 0.5, 0.484], ["C", 0.5, 0.8333, 0.484], ["C", 0.5, 0.3333, 0.484], ["C", 0.6667, 0.6667, 0.484], ["C", 0.8333, 0.0, 0.484], ["C", 0.6667, 0.1667, 0.484], ["C", 0.8333, 0.5, 0.484], ["C", 0.0, 0.8333, 0.484], ["C", 0.0, 0.3333, 0.484], ["Si", 0.1667, 0.6667, 0.442], ["Si", 0.3333, 0.0, 0.442], ["Si", 0.1667, 0.1667, 0.442], ["Si", 0.3333, 0.5, 0.442], ["Si", 0.5, 0.8333, 0.442], ["Si", 0.5, 0.3333, 0.442], ["Si", 0.6667, 0.6667, 0.442], ["Si", 0.8333, 0.0, 0.442], ["Si", 0.6667, 0.1667, 0.442], ["Si", 0.8333, 0.5, 0.442], ["Si", 0.0, 0.8333, 0.442], ["Si", 0.0, 0.3333, 0.442], ["C", 1.0, 0.5, 0.4281], ["C", 0.1667, 0.8333, 0.4281], ["C", 0.0, 0.0, 0.4281], ["C", 0.1667, 0.3333, 0.4281], ["C", 0.3333, 0.6667, 0.4281], ["C", 0.3333, 0.1667, 0.4281], ["C", 0.5, 0.5, 0.4281], ["C", 0.6667, 0.8333, 0.4281], ["C", 0.5, 1.0, 0.4281], ["C", 0.6667, 0.3333, 0.4281], ["C", 0.8333, 0.6667, 0.4281], ["C", 0.8333, 0.1667, 0.4281], ["Si", 1.0, 0.5, 0.3859], ["Si", 0.1667, 0.8333, 0.3859], ["Si", 0.0, 0.0, 0.3859], ["Si", 0.1667, 0.3333, 0.3859], ["Si", 0.3333, 0.6667, 0.3859], ["Si", 0.3333, 0.1667, 0.3859], ["Si", 0.5, 0.5, 0.3859], ["Si", 0.6667, 0.8333, 0.3859], ["Si", 0.5, 1.0, 0.3859], ["Si", 0.6667, 0.3333, 0.3859], ["Si", 0.8333, 0.6667, 0.3859], ["Si", 0.8333, 0.1667, 0.3859], ["C", 0.1667, 0.6667, 0.3719], ["C", 0.3333, 0.0, 0.3719], ["C", 0.1667, 0.1667, 0.3719], ["C", 0.3333, 0.5, 0.3719], ["C", 0.5, 0.8333, 0.3719], ["C", 0.5, 0.3333, 0.3719], ["C", 0.6667, 0.6667, 0.3719], ["C", 0.8333, 0.0, 0.3719], ["C", 0.6667, 0.1667, 0.3719], ["C", 0.8333, 0.5, 0.3719], ["C", 0.0, 0.8333, 0.3719], ["C", 0.0, 0.3333, 0.3719], ["H", 0.1667, 0.6667, 0.3481], ["H", 0.3333, 0.0, 0.3481], ["H", 0.1667, 0.1667, 0.3481], ["H", 0.3333, 0.5, 0.3481], ["H", 0.5, 0.8333, 0.3481], ["H", 0.5, 0.3333, 0.3481], ["H", 0.6667, 0.6667, 0.3481], ["H", 0.8333, 0.0, 0.3481], ["H", 0.6667, 0.1667, 0.3481], ["H", 0.8333, 0.5, 0.3481], ["H", 0.0, 0.8333, 0.3481], ["H", 0.0, 0.3333, 0.3481], ["Si", 0.0059, 0.5001, 0.0028], ["Si", 0.1649, 0.8324, 0.9993], ["Si", 0.9991, 0.9988, 0.9997], ["Si", 0.1711, 0.3364, 0.0007], ["Si", 0.3293, 0.6637, 0.0024], ["Si", 0.3314, 0.1628, 0.9985], ["Si", 0.5002, 0.4993, 0.9979], ["Si", 0.6589, 0.829, 0.9996], ["Si", 0.5004, 0.0008, 0.9984], ["Si", 0.6688, 0.3342, 0.9975], ["Si", 0.8313, 0.6697, 0.0002], ["Si", 0.8349, 0.1664, 0.0001], ["C", 0.1665, 0.6681, 0.0154], ["C", 0.3333, 0.9985, 0.013], ["C", 0.1667, 0.1659, 0.0135], ["C", 0.3367, 0.5016, 0.0144], ["C", 0.4963, 0.833, 0.0137], ["C", 0.5005, 0.3317, 0.0121], ["C", 0.6643, 0.6656, 0.0137], ["C", 0.8304, 0.9969, 0.0132], ["C", 0.6674, 0.1677, 0.0128], ["C", 0.8353, 0.5011, 0.0124], ["C", 0.9995, 0.8334, 0.0139], ["C", 0.0011, 0.3322, 0.0148], ["Si", 0.1668, 0.6675, 0.0568], ["Si", 0.3334, 0.9997, 0.0554], ["Si", 0.1667, 0.1662, 0.0557], ["Si", 0.3346, 0.5002, 0.0562], ["Si", 0.4993, 0.8334, 0.056], ["Si", 0.5, 0.3327, 0.055], ["Si", 0.6659, 0.6664, 0.0557], ["Si", 0.8327, 0.999, 0.0556], ["Si", 0.6662, 0.1669, 0.0554], ["Si", 0.8332, 0.4998, 0.0556], ["Si", 1.0, 0.8336, 0.0559], ["Si", 0.0, 0.3327, 0.0564], ["C", 0.1667, 0.5, 0.07], ["C", 0.3333, 0.8333, 0.07], ["C", 0.1667, 1.0, 0.07], ["C", 0.3333, 0.3333, 0.07], ["C", 0.5, 0.6667, 0.07], ["C", 0.5, 0.1667, 0.07], ["C", 0.6667, 0.5, 0.07], ["C", 0.8333, 0.8333, 0.07], ["C", 0.6667, 1.0, 0.07], ["C", 0.8333, 0.3333, 0.07], ["C", 0.0, 0.6667, 0.07], ["C", 0.0, 0.1667, 0.07], ["Si", 0.1667, 0.5, 0.1121], ["Si", 0.3333, 0.8333, 0.1121], ["Si", 0.1667, 1.0, 0.1121], ["Si", 0.3333, 0.3333, 0.1121], ["Si", 0.5, 0.6667, 0.1121], ["Si", 0.5, 0.1667, 0.1121], ["Si", 0.6667, 0.5, 0.1121], ["Si", 0.8333, 0.8333, 0.1121], ["Si", 0.6667, 1.0, 0.1121], ["Si", 0.8333, 0.3333, 0.1121], ["Si", 0.0, 0.6667, 0.1121], ["Si", 0.0, 0.1667, 0.1121], ["C", 0.1667, 0.6667, 0.1262], ["C", 0.3333, 0.0, 0.1262], ["C", 0.1667, 0.1667, 0.1262], ["C", 0.3333, 0.5, 0.1262], ["C", 0.5, 0.8333, 0.1262], ["C", 0.5, 0.3333, 0.1262], ["C", 0.6667, 0.6667, 0.1262], ["C", 0.8333, 0.0, 0.1262], ["C", 0.6667, 0.1667, 0.1262], ["C", 0.8333, 0.5, 0.1262], ["C", 0.0, 0.8333, 0.1262], ["C", 0.0, 0.3333, 0.1262], ["Si", 0.1667, 0.6667, 0.1682], ["Si", 0.3333, 0.0, 0.1682], ["Si", 0.1667, 0.1667, 0.1682], ["Si", 0.3333, 0.5, 0.1682], ["Si", 0.5, 0.8333, 0.1682], ["Si", 0.5, 0.3333, 0.1682], ["Si", 0.6667, 0.6667, 0.1682], ["Si", 0.8333, 0.0, 0.1682], ["Si", 0.6667, 0.1667, 0.1682], ["Si", 0.8333, 0.5, 0.1682], ["Si", 0.0, 0.8333, 0.1682], ["Si", 0.0, 0.3333, 0.1682], ["C", 1.0, 0.5, 0.1821], ["C", 0.1667, 0.8333, 0.1821], ["C", 0.0, 0.0, 0.1821], ["C", 0.1667, 0.3333, 0.1821], ["C", 0.3333, 0.6667, 0.1821], ["C", 0.3333, 0.1667, 0.1821], ["C", 0.5, 0.5, 0.1821], ["C", 0.6667, 0.8333, 0.1821], ["C", 0.5, 1.0, 0.1821], ["C", 0.6667, 0.3333, 0.1821], ["C", 0.8333, 0.6667, 0.1821], ["C", 0.8333, 0.1667, 0.1821], ["Si", 1.0, 0.5, 0.2242], ["Si", 0.1667, 0.8333, 0.2242], ["Si", 0.0, 0.0, 0.2242], ["Si", 0.1667, 0.3333, 0.2242], ["Si", 0.3333, 0.6667, 0.2242], ["Si", 0.3333, 0.1667, 0.2242], ["Si", 0.5, 0.5, 0.2242], ["Si", 0.6667, 0.8333, 0.2242], ["Si", 0.5, 1.0, 0.2242], ["Si", 0.6667, 0.3333, 0.2242], ["Si", 0.8333, 0.6667, 0.2242], ["Si", 0.8333, 0.1667, 0.2242], ["C", 0.1667, 0.6667, 0.2383], ["C", 0.3333, 0.0, 0.2383], ["C", 0.1667, 0.1667, 0.2383], ["C", 0.3333, 0.5, 0.2383], ["C", 0.5, 0.8333, 0.2383], ["C", 0.5, 0.3333, 0.2383], ["C", 0.6667, 0.6667, 0.2383], ["C", 0.8333, 0.0, 0.2383], ["C", 0.6667, 0.1667, 0.2383], ["C", 0.8333, 0.5, 0.2383], ["C", 0.0, 0.8333, 0.2383], ["C", 0.0, 0.3333, 0.2383], ["H", 0.1667, 0.6667, 0.2621], ["H", 0.3333, 0.0, 0.2621], ["H", 0.1667, 0.1667, 0.2621], ["H", 0.3333, 0.5, 0.2621], ["H", 0.5, 0.8333, 0.2621], ["H", 0.5, 0.3333, 0.2621], ["H", 0.6667, 0.6667, 0.2621], ["H", 0.8333, 0.0, 0.2621], ["H", 0.6667, 0.1667, 0.2621], ["H", 0.8333, 0.5, 0.2621], ["H", 0.0, 0.8333, 0.2621], ["H", 0.0, 0.3333, 0.2621], ["O", 0.9598, 0.0014, 0.9064], ["Y", 0.8921, 0.5584, 0.9354], ["Y", 0.1577, 0.971, 0.9289], ["O", 0.9701, 0.3342, 0.7908], ["Y", 0.0351, 0.2035, 0.9347], ["O", 0.904, 0.2514, 0.9035], ["O", 0.5012, 0.4942, 0.9618], ["Y", 0.5356, 0.9788, 0.8228], ["O", 0.6961, 0.8253, 0.6462], ["O", 0.8224, 0.5238, 0.7904], ["O", 0.7172, 0.4699, 0.899], ["O", 0.5109, 0.7454, 0.7086], ["B", 0.7334, 0.448, 0.7662], ["Y", 0.1061, 0.6439, 0.6724], ["Y", 0.8005, 0.3344, 0.8223], ["O", 0.5524, 0.9533, 0.7677], ["O", 0.2059, 0.5855, 0.7089], ["Y", 0.6453, 0.5843, 0.8075], ["O", 0.3172, 0.9036, 0.8958], ["O", 0.5106, 0.6419, 0.773], ["O", 0.7659, 0.3598, 0.7504], ["O", 0.8458, 0.1726, 0.9638], ["Y", 0.1584, 0.9399, 0.7462], ["Y", 0.6949, 0.1693, 0.9296], ["O", 0.8022, 0.0407, 0.752], ["O", 0.6834, 0.3434, 0.96], ["O", 0.6124, 0.4601, 0.7622], ["Y", 0.7127, 0.7761, 0.7392], ["O", 0.6773, 0.3377, 0.6453], ["O", 0.6935, 0.0977, 0.7104], ["O", 0.2153, 0.4777, 0.8523], ["Y", 0.2454, 0.3009, 0.8637], ["O", 0.5527, 0.2498, 0.6993], ["O", 0.9508, 0.2387, 0.7146], ["O", 0.8329, 0.9787, 0.7027], ["Y", 0.9006, 0.8395, 0.6744], ["O", 0.4804, 0.3899, 0.8793], ["O", 0.0359, 0.5134, 0.9651], ["O", 0.7254, 0.1382, 0.8463], ["O", 0.1761, 0.3502, 0.649], ["B", 0.41, 0.0423, 0.8837], ["O", 0.9694, 0.7544, 0.9102], ["O", 0.0096, 0.6144, 0.8474], ["O", 0.1642, 0.607, 0.9204], ["O", 0.4494, 0.7111, 0.8856], ["O", 0.5049, 0.5075, 0.6481], ["Y", 0.4574, 0.3268, 0.9301], ["B", 0.559, 0.7052, 0.8707], ["O", 0.3028, 0.6549, 0.9647], ["Y", 0.6473, 0.4714, 0.6783], ["O", 0.6848, 0.4589, 0.8466], ["Y", 0.4588, 0.8228, 0.9301], ["Y", 0.3592, 0.7522, 0.7414], ["O", 0.7275, 0.9594, 0.8008], ["O", 0.3024, 0.3541, 0.709], ["O", 0.6348, 0.8173, 0.9633], ["Y", 0.5523, 0.154, 0.7427], ["Y", 0.3414, 0.5783, 0.8125], ["O", 0.5105, 0.0026, 0.9617], ["Y", 0.3578, 0.539, 0.6797], ["B", 0.0892, 0.3295, 0.7811], ["O", 0.925, 0.848, 0.7613], ["Y", 0.0996, 0.1845, 0.6844], ["O", 0.1646, 0.8468, 0.6486], ["Y", 0.368, 0.1622, 0.8098], ["B", 0.6944, 0.989, 0.7734], ["O", 0.18, 0.3524, 0.9652], ["Y", 0.3519, 0.0538, 0.6779], ["Y", 0.3599, 0.3745, 0.7558], ["O", 0.547, 0.6769, 0.8402], ["O", 0.3256, 0.1836, 0.6467], ["Y", 0.8045, 0.2929, 0.6782], ["O", 0.234, 0.2213, 0.9097], ["O", 0.8126, 0.1421, 0.6471], ["O", 0.0441, 0.1229, 0.8445], ["O", 0.6882, 0.7354, 0.8845], ["O", 0.1561, 0.823, 0.963], ["O", 0.0075, 0.026, 0.6457], ["Y", 0.792, 0.8271, 0.9313], ["O", 0.9976, 0.9961, 0.9626], ["O", 0.1632, 0.9629, 0.7992], ["Y", 0.2161, 0.6679, 0.8709], ["O", 0.1241, 0.9941, 0.7004], ["O", 0.7396, 0.6682, 0.7039], ["O", 0.1333, 0.7097, 0.7591], ["O", 0.8682, 0.7707, 0.8235], ["Y", 0.8473, 0.0679, 0.8746], ["Y", 0.009, 0.4711, 0.74], ["O", 0.3166, 0.7646, 0.824], ["O", 0.8369, 0.6499, 0.6465], ["O", 0.8256, 0.6742, 0.9635], ["O", 0.5811, 0.185, 0.8001], ["O", 0.1154, 0.2175, 0.7785], ["O", 0.6697, 0.9675, 0.911], ["O", 0.4937, 0.0025, 0.6483], ["O", 0.2042, 0.4651, 0.7699], ["O", 0.9826, 0.4668, 0.6451], ["O", 0.3552, 0.939, 0.7217], ["B", 0.6199, 0.4296, 0.8749], ["O", 0.9129, 0.5089, 0.7], ["Y", 0.9644, 0.9995, 0.8017], ["Y", 0.0471, 0.7266, 0.8038], ["Y", 0.8643, 0.6845, 0.8677], ["O", 0.4082, 0.0649, 0.8532], ["O", 0.3233, 0.676, 0.6482], ["O", 0.4965, 0.1489, 0.9038], ["Y", 0.6164, 0.9247, 0.6754], ["B", 0.1698, 0.5898, 0.9499], ["B", 0.8232, 0.0938, 0.72], ["O", 0.3239, 0.1501, 0.9619], ["O", 0.3913, 0.3795, 0.8129], ["O", 0.3549, 0.1626, 0.7596]]}, "definitions": "The barrier for holes is the channel's valence edge less the insulator's, and that for electrons is the insulator's conduction edge less the channel's. By our own rule, the glass's valence edge passes over one filled level for every 20 anions, which in oxides usually puts it 0.2 to 0.7 eV under the highest, and with nitrogen can put it further. Its conduction edge passes over up to as many empty levels that are spread over fewer than ten atoms.", "run_times": ["r²SCAN and HSE06 on the channel's crystal (8 atoms): 8 s on 16 vCPUs (Intel Xeon).", "melt, quench and vibrations of the glass with PET-MAD, 6 runs (100 atoms): 907 to 968 s each on 4 vCPUs (Intel Xeon).", "r²SCAN relaxation of the glass in the DFT code, 6 runs (100 atoms): 92 to 464 s each on 16 vCPUs (AMD EPYC, Intel Xeon).", "levels of the glass in the DFT code, once with HSE06 and twice with dielectric-dependent PBE0, 6 runs (100 atoms): 196 to 310 s each on 16 vCPUs (AMD EPYC, Intel Xeon).", "melt and quench of the insulator on the channel with PET-MAD, 10 runs (280 atoms): 703 to 1,833 s each on 16 vCPUs (AMD EPYC).", "r²SCAN relaxation of the stack in the DFT code, 10 runs (376 atoms): 178 to 495 s each on 16 vCPUs (AMD EPYC, Intel Xeon)."]}